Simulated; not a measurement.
{"formula": "Ba4NiTa10O30", "space_group": "C2", "property": "magnetic ground state among collinear orders", "method": {"name": "r²SCAN+U (U = 2.4 eV on Ni)", "program": "dft", "known_error": "On oxides and halides with a U in our tests, it told rightly whether a magnet has a net moment or is an antiferromagnet in 158 of 184, missed measured ordered moments by 0.3 μB on average, and gave an order to 10 of 11 that really have none. Its competing phases and elements may have used any of our builds. Put on one zero, their energies agreed within 0.13 meV per atom in nine of ten, but about one magnetic run in fifty ended in another state."}, "notes": ["The moments are spins alone, and a site's is that within a sphere whose radius is about 0.4 of its atom's shortest bond.", "A label such as O10 counts that element's sites, in the structure's order.", "The values with spin–orbit coupling rest on a further run, with no atom moved and the spins started along c. All the others leave it out.", "In our tests on oxides of divalent Mn or Ni, the gap in r²SCAN with a U was mostly too narrow, by up to 1.8 eV.", "With a U, an order of the d orbitals can distort a crystal far more than it really does."], "caution": "Some of these results are doubtful; see the notes after them.", "values": {"magnetic_order": "ferromagnetic", "kind_of_order_is_decided_in_this_method": false, "net_moment_μB_per_formula_unit": 2.0, "magnetisation_T": 0.039, "site_moments_μB": {"Ni": 1.71, "O10": 0.05}, "with_spin_orbit": {"sizes_of_spin_moments_μB": {"Ni": 1.71}, "net_spin_moment_μB_per_formula_unit": 2.0}, "without_it_on_the_same_k_points": {"sizes_of_spin_moments_μB": {"Ni": 1.71}, "net_spin_moment_μB_per_formula_unit": 2.0}}, "structure": {"cell": {"a": 12.816, "b": 15.197, "c": 7.797, "beta": 127.18}, "sites": [["Ba", "2a", 0, 0, 0], ["Ba", "2a", 0, 0.4093, 0], ["Ba", "2b", 0, 0.0133, 0.5], ["Ba", "2b", 0, 0.4195, 0.5], ["Ni", "2a", 0, 0.7372, 0], ["Ta", "4c", 0.0001, 0.2085, 0.7493], ["Ta", "4c", 0.1821, 0.5868, 0.9352], ["Ta", "4c", 0.1846, 0.5848, 0.4365], ["Ta", "4c", 0.1865, 0.8383, 0.9361], ["Ta", "4c", 0.1868, 0.8367, 0.4401], ["O", "2a", 0, 0.2267, 0], ["O", "2b", 0, 0.1895, 0.5], ["O", "4c", 0.0002, 0.8742, 0.2852], ["O", "4c", 0.0006, 0.537, 0.2355], ["O", "4c", 0.1279, 0.1114, 0.3583], ["O", "4c", 0.1293, 0.3022, 0.4068], ["O", "4c", 0.1296, 0.7067, 0.9201], ["O", "4c", 0.1324, 0.1141, 0.9029], ["O", "4c", 0.1321, 0.301, 0.8519], ["O", "4c", 0.1388, 0.8377, 0.142], ["O", "4c", 0.1406, 0.7051, 0.3596], ["O", "4c", 0.1648, 0.5797, 0.666], ["O", "4c", 0.1991, 0.5616, 0.1987], ["O", "4c", 0.2053, 0.8311, 0.707], ["O", "4c", 0.2462, 0.9555, 0.0164], ["O", "4c", 0.2469, 0.9547, 0.4784]], "relaxed_in": "r²SCAN+U (U = 2.4 eV on Ni)", "starting_structure": "a calculated one from the Materials Project"}, "ground_state": {"method": "r²SCAN+U", "program": "dft", "energy_above_hull_meV_per_atom": 25}, "notes_on_the_results": {"notes": ["The crystal's relaxation began in space group Imm2 with 45 atoms in the primitive cell, and didn't keep that symmetry.", "The magnetic order is undecided, since the lowest states are too close to rank with confidence. One of them has opposed spins and no net moment, and the values are for another. The spins lie 7.8 Å or more apart and hardly couple, so they would be paramagnetic at all but the lowest temperatures.", "This is the lowest state found from seven collinear starts. With the full k-points, and relaxed only where that promised a gain, the best other state, in which the share of Ni–Ni pairs that are opposed is all at 7.80 Å and none at 9.94 Å, lies within 0.1 meV per Ni of it. The gap depends on the order: in r²SCAN+U and on the same k-points, another state, with opposed spins and no net moment, has a gap that is 0.08 eV wider.", "The electrons with a U may settle in several states, and this is the lowest that a search found in this cell. The orbitals with a U have less symmetry than the starting structure, and the atoms were free to follow. A run that starts from free atoms' orbitals, with high parallel spins, ends instead in another insulating state. That lies 5 meV per atom above the lowest state that a search of the orbitals finds, with both on a starting guess that a learned potential had relaxed and DFT hadn't."]}}